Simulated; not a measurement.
{"material": "Ca₂N on 3C-SiC(001)", "family": "contacts to silicon carbide", "design": {"semiconductor": "3C-SiC", "face": "(001)", "contact": "Ca2N"}, "name": "Ca₂N on 3C-SiC(001)", "semiconductor": "3C-SiC", "semiconductor_face": "(001)", "contact": "Ca2N", "contact_structure": "relaxed from COD 2200084", "contact_space_group": "R-3m", "spin": "none, so any magnetic order is left out", "terminating_element": null, "segregated_element": null, "method": "Periodic cells of alternating semiconductor and contact, each with two interfaces and its own orientation of the contact, which takes the strain. The learned potential PET-MAD chose each cell's endings and arrangement. Our DFT code then relaxed all but the semiconductor's middle in r²SCAN (PAW, 480 eV). A barrier joins r²SCAN's Fermi level to the bulk's HSE06 band edges through the electrostatic potential in that middle, with spin–orbit coupling in the valence edge. It and the interface energy are means of the cell's two interfaces. The interface energy is against the bulk semiconductor and the strained contact, whose strain energy is the learned potential's, at the chemical potentials given, which are in the middle of any range that is left free, and against the pure element for any added atoms. That with no reservoir has each cell at the potentials that favour it least, of those that the two crystals allow. A relaxation has settled once its forces are under 0.12 eV/Å and the next step promises under 0.03 eV, or once they are under 0.35 eV/Å and two steps have gained under 0.03 eV.", "check_against_measurements": {"summary": "This method failed its comparison with measurements on such contacts. Against 8 published barriers of cleanly laid or reacted contacts on bare 6H-SiC, it was 0.39 eV off (root mean square), and 0.18 eV too high on average. Seven more, on oxygen-covered 3C-SiC, were 0.71 eV too low. Over all 15, the difference between two contacts was 0.51 eV off, which is worse than the 0.41 eV of predicting none, and had the right sign in only 12 of 23 pairs that differ by 0.2 eV or more. Most compounds, and interface energies, are unchecked. The calculated gaps are 0.11 to 0.14 eV under the measured ones in Hara's thesis (Kyoto University). So these values are this method's, and aren't known to be a real contact's.", "properties": {}}, "notes": ["every interface is clean and at 0 K; the search lets the outer 3 to 4 Å of each crystal mix, which for a reactive metal can take up most or all of the contact, as that may be only 11 Å thick", "the search is short and can miss the lowest arrangement, and the barriers have no image lowering or band bending", "the k-mesh is shifted to leave out the zone's centre, so states at a band's very edge aren't sampled; a negative barrier means that the Fermi level lies in the band, and its size is rough", "VASP supplied the band edges' small steps from the k-mesh to the true extrema, and the spin–orbit shift"], "electron_barrier_eV": 0.56, "hole_barrier_eV": 1.66, "hse06_band_gap_eV": 2.22, "interface_energy_J_per_m2": 0.28, "interface_energy_with_no_reservoir_J_per_m2": 1.72, "values_are": "means over the cells", "cells_without_a_result": 0, "barrier_standard_error_eV": 0.19, "barrier_standard_error_is": "from these cells' scatter", "chemical_potentials_against_the_elements_eV": {"Si": -0.36, "C": -0.36, "Ca": -0.67, "N": -1.35}, "cells": [{"contact_face": "(0001)", "contact_strains_percent": [3.8, -4.5], "area_angstrom2": 66.3, "formula": "C77Ca23N19Si84", "electron_barrier_eV": 0.36, "hole_barrier_eV": 1.87, "interface_energy_J_per_m2": 0.1, "rough_electron_barriers_at_the_semiconductors_upper_and_lower_faces_from_the_field_in_its_middle_eV": [0.42, 0.3], "k_mesh": [4, 4, 1], "largest_force_eV_per_angstrom": 0.072, "relaxation_settled": true, "thickest_mixed_layer_angstrom": 0.0, "contact_atoms": 42, "contact_atoms_over_3.6_angstrom_from_the_semiconductors": 18, "structure_from_the_learned_potential": {"lattice_angstrom": [[3.079, 6.157, 0.0], [-9.236, 3.079, 0.0], [3.317, 1.907, 38.953]], "species": ["Ca", "Ca", "Ca", "Ca", "Ca", "Ca", "N", "N", "N", "N", "N", "N", "N", "Si", "Si", "Si", "Si", "Si", "Si", "Si", "C", "C", "C", "C", "C", "C", "C", "Si", "Si", "Si", "Si", "Si", "Si", "Si", "C", "C", "C", "C", "C", "C", "C", "Si", "Si", "Si", "Si", "Si", "Si", "Si", "C", "C", "C", "C", "C", "C", "C", "Si", "Si", "Si", "Si", "Si", "Si", "Si", "C", "C", "C", "C", "C", "C", "C", "Si", "Si", "Si", "Si", "Si", "Si", "Si", "C", "C", "C", "C", "C", "C", "C", "Si", "Si", "Si", "Si", "Si", "Si", "Si", "C", "C", "C", "C", "C", "C", "C", "Si", "Si", "Si", "Si", "Si", "Si", "Si", "C", "C", "C", "C", "C", "C", "C", "Si", "Si", "Si", "Si", "Si", "Si", "Si", "C", "C", "C", "C", "C", "C", "C", "Si", "Si", "Si", "Si", "Si", "Si", "Si", "C", "C", "C", "C", "C", "C", "C", "Si", "Si", "Si", "Si", "Si", "Si", "Si", "C", "C", "C", "C", "C", "C", "C", "Si", "Si", "Si", "Si", "Si", "Si", "Si", "C", "C", "C", "C", "C", "C", "C", "Si", "Si", "Si", "Si", "Si", "Si", "Si", "N", "N", "N", "N", "N", "N", "Ca", "Ca", "Ca", "Ca", "Ca", "Ca", "Ca", "Ca", "Ca", "Ca", "Ca", "N", "N", "N", "N", "N", "N", "Ca", "Ca", "Ca", "Ca", "Ca", "Ca"], "cartesian_positions_angstrom": [[-4.43, 7.697, -15.171], [1.181, 4.625, -15.149], [-3.893, 1.548, -15.052], [-2.448, 4.619, -14.998], [-0.29, 1.547, -14.892], [-6.028, 4.628, -14.866], [-7.708, 6.125, -13.512], [-7.688, 3.126, -13.515], [-4.618, 3.109, -13.509], [-4.64, 6.138, -13.502], [1.55, 6.185, -13.502], [-1.541, 3.075, -13.508], [-1.548, 6.162, -13.499], [0.005, 6.163, -12.537], [-3.096, 6.171, -12.534], [-6.141, 9.23, -12.522], [-6.175, 6.182, -12.516], [-6.152, 3.069, -12.513], [-0.004, 3.102, -12.512], [-3.08, 3.084, -12.516], [0.0, 1.546, -11.445], [-6.16, 4.625, -11.445], [-3.082, 7.697, -11.444], [-3.081, 4.629, -11.447], [0.0, 4.634, -11.446], [-3.08, 1.542, -11.448], [-6.158, 7.706, -11.441], [-1.538, 1.545, -10.35], [-1.544, 4.627, -10.349], [-7.697, 4.623, -10.348], [-4.621, 4.623, -10.35], [-4.616, 1.542, -10.347], [-4.618, 7.7, -10.34], [1.536, 4.627, -10.342], [-1.54, 3.085, -9.264], [1.539, 3.085, -9.262], [-1.54, 6.162, -9.261], [-4.618, 6.161, -9.26], [1.539, 6.164, -9.26], [-7.697, 3.083, -9.261], [-4.618, 3.082, -9.263], [-3.079, 6.161, -8.167], [-3.078, 3.082, -8.169], [-0.001, 3.083, -8.169], [-6.158, 6.162, -8.168], [0.0, 6.161, -8.167], [-6.157, 3.082, -8.168], [-6.157, 9.24, -8.167], [-3.079, 4.621, -7.082], [-3.079, 1.543, -7.082], [-0.0, 4.621, -7.082], [-3.078, 7.7, -7.082], [-6.158, 7.7, -7.081], [-6.158, 4.622, -7.082], [-0.0, 1.544, -7.082], [-1.539, 4.62, -5.989], [1.539, 4.62, -5.988], [-4.618, 4.621, -5.989], [-1.539, 1.543, -5.989], [-4.618, 7.699, -5.989], [-4.617, 1.542, -5.989], [-7.696, 4.62, -5.989], [-1.54, 3.081, -4.901], [-1.54, 6.159, -4.901], [-7.697, 6.159, -4.901], [1.539, 6.16, -4.901], [-4.618, 3.081, -4.901], [-4.618, 6.16, -4.901], [-7.697, 3.081, -4.901], [0.0, 0.0, -3.81], [0.0, 3.079, -3.81], [-6.157, 3.079, -3.81], [-6.157, 6.157, -3.81], [0.0, 6.157, -3.81], [-3.079, 3.079, -3.81], [-3.079, 6.157, -3.81], [0.0, 1.539, -2.721], [0.0, 4.618, -2.721], [-6.157, 4.618, -2.721], [-6.157, 7.696, -2.721], [-3.079, 1.539, -2.721], [-3.079, 4.618, -2.721], [-3.079, 7.696, -2.721], [-4.618, 7.696, -1.633], [-7.696, 4.618, -1.633], [-4.618, 1.539, -1.633], [-4.618, 4.618, -1.633], [1.539, 4.618, -1.633], [-1.539, 1.539, -1.633], [-1.539, 4.618, -1.633], [-7.696, 3.079, -0.544], [-7.696, 6.157, -0.544], [-4.618, 3.079, -0.544], [-4.618, 6.157, -0.544], [1.539, 6.157, -0.544], [-1.539, 3.079, -0.544], [-1.539, 6.157, -0.544], [-3.079, 6.157, 0.544], [-6.157, 3.079, 0.544], [0.0, 6.157, 0.544], [-3.079, 3.079, 0.544], [-6.157, 6.157, 0.544], [0.0, 0.0, 0.544], [0.0, 3.079, 0.544], [-3.079, 7.696, 1.633], [-6.157, 4.618, 1.633], [-3.079, 1.539, 1.633], [-3.079, 4.618, 1.633], [-6.157, 7.696, 1.633], [0.0, 1.539, 1.633], [0.0, 4.618, 1.633], [-1.539, 4.618, 2.721], [-4.618, 1.539, 2.721], [1.539, 4.618, 2.721], [-1.539, 1.539, 2.721], [-4.618, 4.618, 2.721], [-4.618, 7.696, 2.721], [-7.696, 4.618, 2.721], [-1.539, 6.157, 3.81], [-4.618, 3.079, 3.81], [1.539, 6.157, 3.81], [-1.539, 3.079, 3.81], [-4.618, 6.157, 3.81], [-7.696, 3.079, 3.81], [1.539, 3.079, 3.81], [0.0, 3.077, 4.898], [0.001, 6.157, 4.897], [-6.158, 6.153, 4.899], [-0.0, -0.004, 4.897], [-3.076, 3.079, 4.899], [-3.078, 6.157, 4.9], [-6.157, 3.075, 4.9], [0.002, 4.617, 5.986], [-6.16, 7.693, 5.988], [-3.075, 1.538, 5.989], [-0.002, 1.536, 5.988], [-6.161, 4.613, 5.993], [-3.075, 4.619, 5.991], [-3.076, 7.694, 5.995], [-4.617, 4.612, 7.077], [1.537, 4.612, 7.077], [-4.623, 7.69, 7.078], [-1.532, 4.625, 7.08], [-1.537, 1.536, 7.079], [-4.608, 1.537, 7.082], [-7.704, 4.607, 7.082], [-4.616, 6.151, 8.161], [-1.534, 3.082, 8.161], [-4.615, 3.075, 8.168], [1.537, 3.073, 8.166], [1.536, 6.15, 8.17], [-7.716, 3.066, 8.176], [-1.515, 6.16, 8.182], [-3.071, 6.167, 9.246], [-6.164, 3.06, 9.251], [-3.064, 3.098, 9.254], [-6.158, 6.122, 9.252], [-0.003, 3.088, 9.254], [3.05, 6.124, 9.27], [0.029, 6.168, 9.293], [-3.049, 4.646, 10.331], [-6.159, 4.584, 10.336], [-0.023, 1.527, 10.336], [-3.092, 7.687, 10.346], [-6.152, 7.649, 10.369], [-3.07, 1.575, 10.376], [0.014, 4.619, 10.386], [-4.572, 4.607, 11.398], [-7.736, 4.501, 11.398], [-4.644, 1.589, 11.437], [-1.521, 1.749, 11.45], [1.562, 4.372, 11.458], [-4.617, 7.634, 11.473], [-1.538, 4.746, 11.473], [-7.725, 3.017, 12.386], [-4.644, 3.115, 12.378], [-4.629, 6.092, 12.394], [-1.491, 6.263, 12.406], [-1.564, 3.241, 12.42], [-7.706, 5.944, 12.412], [-6.154, 4.544, 13.692], [-3.12, 2.245, 13.855], [2.949, 5.893, 13.916], [0.075, 3.784, 13.929], [-3.074, 6.418, 14.027], [-4.066, 1.499, 17.801], [-2.527, 4.57, 17.774], [-6.115, 4.568, 17.81], [-0.471, 1.489, 17.763], [-4.581, 7.646, 17.785], [1.079, 4.573, 17.79], [-4.245, 3.542, 19.038], [-2.712, 6.616, 19.022], [2.937, 3.538, 19.035], [-0.65, 3.543, 19.009], [1.394, 0.46, 19.024], [0.881, 6.621, 19.017], [-0.832, 5.581, 20.288], [-2.351, 2.507, 20.288], [-5.962, 2.498, 20.3], [2.757, 5.584, 20.289], [-4.409, 5.583, 20.301], [1.229, 2.504, 20.295]]}, "structure_relaxed_in_r2scan": {"lattice_angstrom": [[3.079, 6.157, 0.0], [-9.236, 3.079, 0.0], [3.4, 1.982, 38.901]], "species": ["Ca", "Ca", "Ca", "Ca", "Ca", "Ca", "N", "N", "N", "N", "N", "N", "N", "Si", "Si", "Si", "Si", "Si", "Si", "Si", "C", "C", "C", "C", "C", "C", "C", "Si", "Si", "Si", "Si", "Si", "Si", "Si", "C", "C", "C", "C", "C", "C", "C", "Si", "Si", "Si", "Si", "Si", "Si", "Si", "C", "C", "C", "C", "C", "C", "C", "Si", "Si", "Si", "Si", "Si", "Si", "Si", "C", "C", "C", "C", "C", "C", "C", "Si", "Si", "Si", "Si", "Si", "Si", "Si", "C", "C", "C", "C", "C", "C", "C", "Si", "Si", "Si", "Si", "Si", "Si", "Si", "C", "C", "C", "C", "C", "C", "C", "Si", "Si", "Si", "Si", "Si", "Si", "Si", "C", "C", "C", "C", "C", "C", "C", "Si", "Si", "Si", "Si", "Si", "Si", "Si", "C", "C", "C", "C", "C", "C", "C", "Si", "Si", "Si", "Si", "Si", "Si", "Si", "C", "C", "C", "C", "C", "C", "C", "Si", "Si", "Si", "Si", "Si", "Si", "Si", "C", "C", "C", "C", "C", "C", "C", "Si", "Si", "Si", "Si", "Si", "Si", "Si", "C", "C", "C", "C", "C", "C", "C", "Si", "Si", "Si", "Si", "Si", "Si", "Si", "N", "N", "N", "N", "N", "N", "Ca", "Ca", "Ca", "Ca", "Ca", "Ca", "Ca", "Ca", "Ca", "Ca", "Ca", "N", "N", "N", "N", "N", "N", "Ca", "Ca", "Ca", "Ca", "Ca", "Ca"], "cartesian_positions_angstrom": [[-4.417, 7.698, -15.164], [1.17, 4.623, -15.137], [-3.851, 1.539, -15.033], [-2.457, 4.628, -14.986], [-0.275, 1.54, -14.892], [-6.004, 4.623, -14.878], [-7.709, 6.125, -13.491], [-7.684, 3.116, -13.493], [-4.614, 3.104, -13.492], [-4.634, 6.134, -13.486], [1.552, 6.181, -13.483], [-1.542, 3.07, -13.492], [-1.543, 6.157, -13.478], [0.008, 6.156, -12.524], [-3.095, 6.169, -12.522], [-6.139, 9.223, -12.514], [-6.174, 6.177, -12.511], [-6.153, 3.066, -12.507], [-0.003, 3.095, -12.505], [-3.079, 3.08, -12.506], [0.001, 1.54, -11.439], [-6.159, 4.622, -11.439], [-3.08, 7.695, -11.436], [-3.081, 4.625, -11.44], [0.001, 4.626, -11.437], [-3.078, 1.538, -11.44], [-6.157, 7.7, -11.434], [-1.537, 1.539, -10.35], [-1.542, 4.623, -10.349], [-7.696, 4.619, -10.35], [-4.621, 4.62, -10.35], [-4.616, 1.538, -10.347], [-4.617, 7.697, -10.341], [1.538, 4.622, -10.342], [-1.539, 3.081, -9.262], [1.54, 3.08, -9.259], [-1.54, 6.159, -9.257], [-4.618, 6.158, -9.257], [1.539, 6.159, -9.257], [-7.698, 3.08, -9.258], [-4.618, 3.08, -9.26], [-3.079, 6.159, -8.166], [-3.078, 3.08, -8.169], [0.0, 3.081, -8.169], [-6.157, 6.158, -8.167], [-0.0, 6.159, -8.166], [-6.157, 3.08, -8.168], [-6.157, 9.237, -8.166], [-3.079, 4.618, -7.08], [-3.078, 1.541, -7.079], [-0.0, 4.619, -7.079], [-3.078, 7.698, -7.079], [-6.158, 7.697, -7.079], [-6.158, 4.619, -7.079], [0.0, 1.542, -7.08], [-1.54, 4.619, -5.989], [1.539, 4.619, -5.988], [-4.618, 4.618, -5.989], [-1.539, 1.541, -5.988], [-4.618, 7.698, -5.989], [-4.617, 1.541, -5.988], [-7.697, 4.619, -5.988], [-1.539, 3.08, -4.899], [-1.539, 6.158, -4.9], [-7.696, 6.158, -4.899], [1.539, 6.158, -4.9], [-4.618, 3.08, -4.899], [-4.618, 6.158, -4.9], [-7.696, 3.079, -4.9], [0.0, 0.0, -3.81], [0.0, 3.079, -3.81], [-6.157, 3.079, -3.81], [-6.157, 6.157, -3.81], [0.0, 6.157, -3.81], [-3.079, 3.079, -3.81], [-3.079, 6.157, -3.81], [0.0, 1.539, -2.721], [0.0, 4.618, -2.721], [-6.157, 4.618, -2.721], [-6.157, 7.696, -2.721], [-3.079, 1.539, -2.721], [-3.079, 4.618, -2.721], [-3.079, 7.696, -2.721], [-4.618, 7.696, -1.633], [-7.696, 4.618, -1.633], [-4.618, 1.539, -1.633], [-4.618, 4.618, -1.633], [1.539, 4.618, -1.633], [-1.539, 1.539, -1.633], [-1.539, 4.618, -1.633], [-7.696, 3.079, -0.544], [-7.696, 6.157, -0.544], [-4.618, 3.079, -0.544], [-4.618, 6.157, -0.544], [1.539, 6.157, -0.544], [-1.539, 3.079, -0.544], [-1.539, 6.157, -0.544], [-3.079, 6.157, 0.544], [-6.157, 3.079, 0.544], [0.0, 6.157, 0.544], [-3.079, 3.079, 0.544], [-6.157, 6.157, 0.544], [0.0, 0.0, 0.544], [0.0, 3.079, 0.544], [-3.079, 7.696, 1.633], [-6.157, 4.618, 1.633], [-3.079, 1.539, 1.633], [-3.079, 4.618, 1.633], [-6.157, 7.696, 1.633], [0.0, 1.539, 1.633], [0.0, 4.618, 1.633], [-1.539, 4.618, 2.721], [-4.618, 1.539, 2.721], [1.539, 4.618, 2.721], [-1.539, 1.539, 2.721], [-4.618, 4.618, 2.721], [-4.618, 7.696, 2.721], [-7.696, 4.618, 2.721], [-1.539, 6.157, 3.81], [-4.618, 3.079, 3.81], [1.539, 6.157, 3.81], [-1.539, 3.079, 3.81], [-4.618, 6.157, 3.81], [-7.696, 3.079, 3.81], [1.539, 3.079, 3.81], [-0.0, 3.079, 4.898], [0.001, 6.158, 4.897], [-6.158, 6.154, 4.9], [-0.001, -0.001, 4.898], [-3.077, 3.078, 4.9], [-3.078, 6.158, 4.9], [-6.157, 3.075, 4.901], [0.001, 4.62, 5.987], [-6.158, 7.695, 5.986], [-3.076, 1.538, 5.989], [-0.0, 1.538, 5.986], [-6.16, 4.613, 5.993], [-3.077, 4.62, 5.99], [-3.078, 7.694, 5.995], [-4.617, 4.615, 7.079], [1.538, 4.614, 7.076], [-4.623, 7.694, 7.08], [-1.534, 4.626, 7.079], [-1.536, 1.538, 7.077], [-4.61, 1.539, 7.083], [-7.703, 4.61, 7.082], [-4.618, 6.154, 8.163], [-1.535, 3.084, 8.161], [-4.614, 3.076, 8.171], [1.537, 3.075, 8.167], [1.536, 6.153, 8.166], [-7.709, 3.071, 8.177], [-1.523, 6.162, 8.181], [-3.076, 6.171, 9.25], [-6.162, 3.067, 9.258], [-3.065, 3.102, 9.254], [-6.158, 6.128, 9.255], [-0.002, 3.093, 9.25], [3.056, 6.13, 9.265], [0.023, 6.168, 9.283], [-3.06, 4.645, 10.332], [-6.16, 4.592, 10.338], [-0.018, 1.531, 10.33], [-3.09, 7.692, 10.347], [-6.156, 7.661, 10.358], [-3.07, 1.568, 10.367], [0.011, 4.623, 10.372], [-4.583, 4.612, 11.407], [-7.731, 4.523, 11.4], [-4.642, 1.587, 11.434], [-1.519, 1.756, 11.412], [1.56, 4.402, 11.446], [-4.62, 7.648, 11.458], [-1.546, 4.741, 11.45], [-7.736, 3.032, 12.371], [-4.639, 3.111, 12.378], [-4.632, 6.11, 12.387], [-1.485, 6.247, 12.395], [-1.563, 3.224, 12.388], [-7.713, 5.973, 12.408], [-6.158, 4.572, 13.734], [-3.106, 2.231, 13.865], [3.011, 5.823, 13.955], [0.035, 3.859, 13.907], [-3.078, 6.476, 14.013], [-4.083, 1.491, 17.748], [-2.543, 4.566, 17.73], [-6.125, 4.573, 17.742], [-0.487, 1.505, 17.72], [-4.598, 7.657, 17.728], [1.061, 4.583, 17.743], [-4.253, 3.536, 18.981], [-2.719, 6.615, 18.958], [2.931, 3.541, 18.965], [-0.658, 3.543, 18.965], [1.39, 0.463, 18.969], [0.877, 6.621, 18.969], [-0.841, 5.585, 20.236], [-2.355, 2.501, 20.233], [-5.966, 2.498, 20.238], [2.754, 5.587, 20.236], [-4.426, 5.592, 20.235], [1.227, 2.51, 20.231]]}}, {"contact_face": "(0001)", "contact_strains_percent": [2.9, -1.0], "area_angstrom2": 56.9, "formula": "C54Ca20N16Si59", "electron_barrier_eV": 0.94, "hole_barrier_eV": 1.28, "interface_energy_J_per_m2": 0.24, "rough_electron_barriers_at_the_semiconductors_upper_and_lower_faces_from_the_field_in_its_middle_eV": [0.59, 1.29], "k_mesh": [6, 4, 1], "largest_force_eV_per_angstrom": 0.194, "relaxation_settled": true, "thickest_mixed_layer_angstrom": 0.0, "contact_atoms": 36, "contact_atoms_over_3.6_angstrom_from_the_semiconductors": 15, "structure_from_the_learned_potential": {"lattice_angstrom": [[-6.157, 0.0, 0.0], [-3.079, -9.236, 0.0], [2.108, 1.238, 34.534]], "species": ["Ca", "Ca", "Ca", "Ca", "N", "N", "N", "N", "N", "Ca", "Si", "Si", "Si", "Si", "Si", "C", "C", "C", "C", "C", "C", "Si", "Si", "Si", "Si", "Si", "Si", "C", "C", "C", "C", "C", "C", "Si", "Si", "Si", "Si", "Si", "Si", "C", "C", "C", "C", "C", "C", "Si", "Si", "Si", "Si", "Si", "Si", "C", "C", "C", "C", "C", "C", "Si", "Si", "Si", "Si", "Si", "Si", "C", "C", "C", "C", "C", "C", "Si", "Si", "Si", "Si", "Si", "Si", "C", "C", "C", "C", "C", "C", "Si", "Si", "Si", "Si", "Si", "Si", "C", "C", "C", "C", "C", "C", "Si", "Si", "Si", "Si", "Si", "Si", "C", "C", "C", "C", "C", "C", "Si", "Si", "Si", "Si", "Si", "Si", "C", "C", "C", "C", "C", "C", "Si", "Si", "Si", "Si", "Si", "Si", "N", "N", "N", "N", "N", "N", "Ca", "Ca", "Ca", "Ca", "Ca", "Ca", "Ca", "Ca", "Ca", "Ca", "N", "N", "N", "N", "N", "Ca", "Ca", "Ca", "Ca", "Ca"], "cartesian_positions_angstrom": [[-7.769, -8.372, -12.995], [-4.713, -6.452, -12.936], [-4.715, -2.774, -12.934], [-1.614, -0.86, -12.996], [-5.188, -4.614, -11.747], [-6.179, -7.647, -11.367], [-3.104, -7.563, -11.367], [-3.104, -1.658, -11.368], [-6.178, -1.574, -11.369], [-7.602, -4.618, -11.132], [-4.636, -7.688, -10.373], [-4.635, -1.536, -10.374], [-7.705, -7.648, -10.31], [-1.546, -1.577, -10.31], [-4.739, -4.613, -10.168], [-4.628, -9.213, -9.298], [-4.628, -0.012, -9.297], [-7.689, -6.207, -9.241], [-4.615, -6.173, -9.232], [-4.614, -3.052, -9.233], [-1.531, -3.021, -9.244], [-3.03, -6.152, -8.178], [-6.205, -6.156, -8.165], [-3.086, -9.231, -8.18], [-6.164, -9.232, -8.18], [-3.028, -3.077, -8.18], [-6.205, -3.07, -8.167], [-3.072, -4.614, -7.084], [-3.084, -7.7, -7.079], [-6.156, -7.704, -7.074], [-6.163, -4.612, -7.078], [-3.083, -1.53, -7.08], [-6.156, -1.524, -7.074], [-4.616, -4.616, -5.997], [-4.618, -7.698, -5.99], [-7.699, -7.701, -5.99], [-4.617, -1.532, -5.99], [-1.542, -1.53, -5.99], [-7.698, -4.615, -5.985], [-1.54, -3.074, -4.898], [-1.539, 0.002, -4.894], [-4.618, -3.077, -4.902], [-4.618, 0.002, -4.893], [-7.697, -6.158, -4.898], [-4.618, -6.155, -4.902], [-6.157, -6.157, -3.81], [-6.157, -3.079, -3.81], [-3.079, -6.157, -3.81], [-3.079, -3.079, -3.81], [-3.079, 0.0, -3.81], [0.0, 0.0, -3.81], [-6.157, -4.618, -2.721], [-6.157, -1.539, -2.721], [-3.079, -4.618, -2.721], [-3.079, -1.539, -2.721], [-6.157, -7.696, -2.721], [-3.079, -7.696, -2.721], [-4.618, -7.696, -1.633], [-4.618, -4.618, -1.633], [-7.696, -7.696, -1.633], [-1.539, -4.618, -1.633], [-1.539, -1.539, -1.633], [-4.618, -1.539, -1.633], [-4.618, -6.157, -0.544], [-4.618, -3.079, -0.544], [-7.696, -6.157, -0.544], [-1.539, -3.079, -0.544], [-1.539, 0.0, -0.544], [-4.618, 0.0, -0.544], [-3.079, -9.236, 0.544], [-3.079, -6.157, 0.544], [-6.157, -9.236, 0.544], [-6.157, -6.157, 0.544], [-6.157, -3.079, 0.544], [-3.079, -3.079, 0.544], [-3.079, -7.696, 1.633], [-3.079, -4.618, 1.633], [-6.157, -7.696, 1.633], [-6.157, -4.618, 1.633], [-6.157, -1.539, 1.633], [-3.079, -1.539, 1.633], [-4.618, -1.539, 2.721], [-7.696, -7.696, 2.721], [-1.539, -1.539, 2.721], [-4.618, -7.696, 2.721], [-4.618, -4.618, 2.721], [-1.539, -4.618, 2.721], [-7.696, -9.236, 3.81], [-7.696, -6.157, 3.81], [-4.618, -9.236, 3.81], [-4.618, -6.157, 3.81], [-4.618, -3.079, 3.81], [-1.539, -3.079, 3.81], [-3.078, -3.081, 4.897], [-6.156, -9.237, 4.897], [-6.157, -3.081, 4.897], [-3.079, -9.238, 4.897], [-3.078, -6.16, 4.898], [-6.157, -6.16, 4.898], [-3.077, -1.542, 5.987], [-6.158, -1.542, 5.988], [-3.078, -4.621, 5.989], [-6.157, -7.699, 5.991], [-6.157, -4.621, 5.99], [-3.078, -7.699, 5.991], [-4.617, -1.543, 7.064], [-4.617, -4.626, 7.073], [-7.696, -7.697, 7.075], [-1.539, -1.544, 7.078], [-4.617, -7.702, 7.081], [-1.539, -4.621, 7.079], [-4.617, -3.078, 8.165], [-4.617, -0.009, 8.167], [-4.618, -6.158, 8.176], [-7.696, -6.163, 8.175], [-1.54, -3.082, 8.174], [-1.54, -0.006, 8.175], [-6.138, -3.077, 9.243], [-3.096, -3.078, 9.245], [-6.14, -0.013, 9.246], [-3.094, -0.012, 9.248], [-6.155, -6.16, 9.257], [-3.078, -6.162, 9.257], [-3.092, -7.71, 10.227], [-6.173, -4.613, 10.225], [-6.14, -7.706, 10.228], [-3.06, -4.616, 10.228], [-6.194, -1.545, 10.235], [-3.041, -1.545, 10.241], [-1.541, -3.322, 11.6], [-4.619, -8.956, 11.613], [-7.698, -7.045, 11.789], [-4.62, -5.236, 11.801], [-4.623, -1.524, 11.905], [-5.586, -7.064, 15.388], [-2.513, -5.203, 15.391], [-5.594, -3.368, 15.392], [-2.51, -1.51, 15.391], [-8.664, -8.891, 15.384], [-4.566, -8.905, 16.627], [-7.644, -7.053, 16.636], [-4.566, -5.205, 16.656], [-1.482, -3.363, 16.645], [-4.565, -1.52, 16.647], [-6.626, -5.23, 17.87], [-3.523, -3.359, 17.857], [-6.624, -1.49, 17.862], [-6.621, -8.9, 17.88], [-3.542, -7.055, 17.883]]}, "structure_relaxed_in_r2scan": {"lattice_angstrom": [[-6.157, 0.0, 0.0], [-3.079, -9.236, 0.0], [2.038, 1.249, 34.545]], "species": ["Ca", "Ca", "Ca", "Ca", "N", "N", "N", "N", "N", "Ca", "Si", "Si", "Si", "Si", "Si", "C", "C", "C", "C", "C", "C", "Si", "Si", "Si", "Si", "Si", "Si", "C", "C", "C", "C", "C", "C", "Si", "Si", "Si", "Si", "Si", "Si", "C", "C", "C", "C", "C", "C", "Si", "Si", "Si", "Si", "Si", "Si", "C", "C", "C", "C", "C", "C", "Si", "Si", "Si", "Si", "Si", "Si", "C", "C", "C", "C", "C", "C", "Si", "Si", "Si", "Si", "Si", "Si", "C", "C", "C", "C", "C", "C", "Si", "Si", "Si", "Si", "Si", "Si", "C", "C", "C", "C", "C", "C", "Si", "Si", "Si", "Si", "Si", "Si", "C", "C", "C", "C", "C", "C", "Si", "Si", "Si", "Si", "Si", "Si", "C", "C", "C", "C", "C", "C", "Si", "Si", "Si", "Si", "Si", "Si", "N", "N", "N", "N", "N", "N", "Ca", "Ca", "Ca", "Ca", "Ca", "Ca", "Ca", "Ca", "Ca", "Ca", "N", "N", "N", "N", "N", "Ca", "Ca", "Ca", "Ca", "Ca"], "cartesian_positions_angstrom": [[-7.76, -8.419, -12.968], [-4.71, -6.47, -12.918], [-4.713, -2.771, -12.922], [-1.599, -0.828, -12.969], [-5.147, -4.619, -11.749], [-6.17, -7.647, -11.365], [-3.106, -7.577, -11.362], [-3.107, -1.655, -11.366], [-6.169, -1.586, -11.367], [-7.573, -4.622, -11.153], [-4.633, -7.685, -10.361], [-4.632, -1.55, -10.362], [-7.704, -7.65, -10.304], [-1.547, -1.585, -10.305], [-4.725, -4.618, -10.163], [-4.629, -9.219, -9.303], [-4.629, -0.016, -9.302], [-7.691, -6.195, -9.248], [-4.614, -6.172, -9.23], [-4.613, -3.063, -9.231], [-1.534, -3.041, -9.25], [-3.031, -6.152, -8.176], [-6.206, -6.157, -8.165], [-3.087, -9.235, -8.184], [-6.165, -9.236, -8.184], [-3.031, -3.084, -8.177], [-6.206, -3.079, -8.166], [-3.074, -4.618, -7.079], [-3.082, -7.702, -7.081], [-6.154, -7.705, -7.078], [-6.163, -4.618, -7.074], [-3.083, -1.534, -7.082], [-6.154, -1.531, -7.078], [-4.617, -4.618, -5.997], [-4.617, -7.701, -5.992], [-7.699, -7.703, -5.991], [-4.617, -1.536, -5.992], [-1.542, -1.533, -5.992], [-7.698, -4.618, -5.986], [-1.54, -3.076, -4.898], [-1.539, -0.0, -4.894], [-4.618, -3.078, -4.901], [-4.618, -0.0, -4.894], [-7.697, -6.16, -4.899], [-4.618, -6.158, -4.901], [-6.157, -6.157, -3.81], [-6.157, -3.079, -3.81], [-3.079, -6.157, -3.81], [-3.079, -3.079, -3.81], [-3.079, 0.0, -3.81], [0.0, 0.0, -3.81], [-6.157, -4.618, -2.721], [-6.157, -1.539, -2.721], [-3.079, -4.618, -2.721], [-3.079, -1.539, -2.721], [-6.157, -7.696, -2.721], [-3.079, -7.696, -2.721], [-4.618, -7.696, -1.633], [-4.618, -4.618, -1.633], [-7.696, -7.696, -1.633], [-1.539, -4.618, -1.633], [-1.539, -1.539, -1.633], [-4.618, -1.539, -1.633], [-4.618, -6.157, -0.544], [-4.618, -3.079, -0.544], [-7.696, -6.157, -0.544], [-1.539, -3.079, -0.544], [-1.539, 0.0, -0.544], [-4.618, 0.0, -0.544], [-3.079, -9.236, 0.544], [-3.079, -6.157, 0.544], [-6.157, -9.236, 0.544], [-6.157, -6.157, 0.544], [-6.157, -3.079, 0.544], [-3.079, -3.079, 0.544], [-3.079, -7.696, 1.633], [-3.079, -4.618, 1.633], [-6.157, -7.696, 1.633], [-6.157, -4.618, 1.633], [-6.157, -1.539, 1.633], [-3.079, -1.539, 1.633], [-4.618, -1.539, 2.721], [-7.696, -7.696, 2.721], [-1.539, -1.539, 2.721], [-4.618, -7.696, 2.721], [-4.618, -4.618, 2.721], [-1.539, -4.618, 2.721], [-7.696, -9.236, 3.81], [-7.696, -6.157, 3.81], [-4.618, -9.236, 3.81], [-4.618, -6.157, 3.81], [-4.618, -3.079, 3.81], [-1.539, -3.079, 3.81], [-3.078, -3.079, 4.899], [-6.157, -9.235, 4.899], [-6.158, -3.08, 4.899], [-3.079, -9.235, 4.899], [-3.079, -6.157, 4.9], [-6.157, -6.157, 4.9], [-3.078, -1.54, 5.988], [-6.159, -1.54, 5.989], [-3.079, -4.618, 5.991], [-6.157, -7.696, 5.992], [-6.158, -4.618, 5.992], [-3.08, -7.696, 5.992], [-4.618, -1.539, 7.07], [-4.618, -4.621, 7.079], [-7.697, -7.694, 7.08], [-1.54, -1.54, 7.085], [-4.619, -7.699, 7.086], [-1.54, -4.617, 7.086], [-4.619, -3.076, 8.164], [-4.619, -0.004, 8.165], [-4.619, -6.155, 8.174], [-7.698, -6.16, 8.175], [-1.541, -3.079, 8.174], [-1.54, -0.002, 8.174], [-6.141, -3.071, 9.246], [-3.098, -3.071, 9.246], [-6.142, -0.01, 9.246], [-3.096, -0.009, 9.247], [-6.157, -6.156, 9.255], [-3.081, -6.157, 9.254], [-3.095, -7.704, 10.219], [-6.177, -4.611, 10.22], [-6.144, -7.702, 10.22], [-3.063, -4.612, 10.222], [-6.191, -1.541, 10.226], [-3.048, -1.539, 10.228], [-1.544, -3.319, 11.618], [-4.62, -8.943, 11.626], [-7.701, -7.001, 11.775], [-4.621, -5.25, 11.793], [-4.622, -1.51, 11.892], [-5.565, -7.069, 15.404], [-2.489, -5.206, 15.41], [-5.588, -3.376, 15.412], [-2.483, -1.516, 15.406], [-8.65, -8.9, 15.399], [-4.54, -8.915, 16.648], [-7.619, -7.055, 16.641], [-4.548, -5.211, 16.672], [-1.465, -3.367, 16.694], [-4.548, -1.525, 16.656], [-6.603, -5.235, 17.9], [-3.53, -3.365, 17.858], [-6.601, -1.506, 17.89], [-6.594, -8.903, 17.886], [-3.512, -7.072, 17.887]]}}, {"contact_face": "(0001)", "contact_strains_percent": [-1.0, -2.0], "area_angstrom2": 75.8, "formula": "C80Ca27N21Si89", "electron_barrier_eV": 0.4, "hole_barrier_eV": 1.83, "interface_energy_J_per_m2": 0.51, "k_mesh": [4, 2, 1], "largest_force_eV_per_angstrom": 0.073, "relaxation_settled": true, "thickest_mixed_layer_angstrom": 1.1, "contact_atoms": 48, "contact_atoms_over_3.6_angstrom_from_the_semiconductors": 21, "structure_from_the_learned_potential": {"lattice_angstrom": [[-6.157, 0.0, 0.0], [-3.079, -12.314, 0.0], [-1.671, 2.256, 37.056]], "species": ["Ca", "Ca", "Ca", "Ca", "Ca", "Si", "N", "N", "N", "Ca", "N", "N", "N", "N", "Si", "Si", "Si", "Si", "Si", "Si", "Si", "Si", "C", "C", "C", "C", "C", "C", "C", "C", "Si", "Si", "Si", "Si", "Si", "Si", "Si", "Si", "C", "C", "C", "C", "C", "C", "C", "C", "Si", "Si", "Si", "Si", "Si", "Si", "Si", "Si", "C", "C", "C", "C", "C", "C", "C", "C", "Si", "Si", "Si", "Si", "Si", "Si", "Si", "Si", "C", "C", "C", "C", "C", "C", "C", "C", "Si", "Si", "Si", "Si", "Si", "Si", "Si", "Si", "C", "C", "C", "C", "C", "C", "C", "C", "Si", "Si", "Si", "Si", "Si", "Si", "Si", "Si", "C", "C", "C", "C", "C", "C", "C", "C", "Si", "Si", "Si", "Si", "Si", "Si", "Si", "Si", "C", "C", "C", "C", "C", "C", "C", "C", "Si", "Si", "Si", "Si", "Si", "Si", "Si", "Si", "C", "C", "C", "C", "C", "C", "C", "C", "Si", "Si", "Si", "Si", "Si", "Si", "Si", "Si", "C", "C", "C", "C", "C", "C", "C", "C", "Si", "Si", "Si", "Si", "Si", "Si", "Si", "Si", "C", "C", "C", "C", "C", "C", "C", "C", "Si", "Si", "Si", "Si", "Si", "Si", "Si", "Si", "N", "N", "N", "N", "N", "N", "N", "Ca", "Ca", "Ca", "Ca", "Ca", "Ca", "Ca", "Ca", "Ca", "Ca", "Ca", "Ca", "Ca", "Ca", "N", "N", "N", "N", "N", "N", "N", "Ca", "Ca", "Ca", "Ca", "Ca", "Ca", "Ca"], "cartesian_positions_angstrom": [[-7.888, -7.726, -15.167], [-1.437, -1.511, -15.118], [-4.524, -1.671, -15.079], [-1.361, -4.566, -15.067], [-6.128, -10.694, -14.804], [-4.655, -7.558, -14.464], [-2.954, -3.066, -14.231], [-6.089, -3.021, -14.185], [-6.037, -6.492, -14.121], [-4.532, -4.668, -13.921], [-7.637, -12.285, -13.491], [-4.656, -12.256, -13.48], [-7.677, -9.162, -13.429], [-4.692, -9.028, -13.417], [-9.215, -12.262, -12.61], [-2.642, -3.008, -12.522], [-3.054, -9.227, -12.522], [-6.513, -2.996, -12.506], [-3.078, -0.012, -12.5], [-6.567, -6.269, -12.46], [-2.753, -6.268, -12.455], [-6.228, -9.165, -12.413], [-6.144, -4.64, -11.55], [-3.093, -4.612, -11.526], [-3.087, -10.759, -11.469], [-6.142, -1.476, -11.464], [-6.155, -10.753, -11.432], [-3.064, -1.522, -11.429], [-3.077, -7.749, -11.366], [-6.189, -7.69, -11.336], [-4.62, -4.619, -10.415], [-4.616, -1.54, -10.384], [-1.54, -4.617, -10.379], [-4.613, -10.761, -10.346], [-1.518, -1.499, -10.348], [-7.706, -10.772, -10.345], [-4.621, -7.683, -10.308], [-7.72, -7.716, -10.254], [-4.622, -3.088, -9.306], [-1.53, -3.074, -9.295], [-4.618, -6.129, -9.271], [-4.618, -0.002, -9.272], [-4.612, -12.292, -9.252], [-1.548, -6.135, -9.251], [-4.62, -9.231, -9.24], [-7.705, -9.258, -9.215], [-3.08, -3.078, -8.195], [-6.151, -3.08, -8.189], [-6.158, -12.309, -8.172], [-6.156, -6.14, -8.166], [-9.23, -12.31, -8.168], [-3.086, -6.136, -8.161], [-6.156, -9.244, -8.146], [-3.088, -9.241, -8.142], [-3.079, -1.542, -7.097], [-6.155, -1.544, -7.093], [-6.158, -7.687, -7.083], [-6.156, -4.607, -7.084], [-3.081, -4.602, -7.084], [-3.083, -7.685, -7.08], [-6.157, -10.78, -7.069], [-3.08, -10.78, -7.067], [-1.539, -1.542, -5.997], [-4.616, -1.541, -5.995], [-1.539, -4.61, -5.991], [-7.698, -7.69, -5.988], [-4.618, -4.61, -5.988], [-4.62, -7.69, -5.986], [-7.696, -10.776, -5.982], [-4.618, -10.78, -5.981], [-7.697, -9.232, -4.902], [-1.54, -6.151, -4.903], [-1.539, -3.076, -4.902], [-4.619, -9.234, -4.901], [-4.618, -6.151, -4.902], [-4.618, -3.075, -4.901], [-4.618, -0.003, -4.902], [-1.54, -0.005, -4.901], [-6.157, -12.314, -3.81], [-6.157, -9.236, -3.81], [-6.157, -6.157, -3.81], [-3.079, -12.314, -3.81], [-3.079, -9.236, -3.81], [-3.079, -6.157, -3.81], [-3.079, -3.079, -3.81], [-6.157, -3.079, -3.81], [-6.157, -10.775, -2.721], [-6.157, -7.696, -2.721], [-6.157, -4.618, -2.721], [-3.079, -10.775, -2.721], [-3.079, -7.696, -2.721], [-3.079, -4.618, -2.721], [-3.079, -1.539, -2.721], [-6.157, -1.539, -2.721], [-1.539, -1.539, -1.633], [-4.618, -10.775, -1.633], [-4.618, -7.696, -1.633], [-4.618, -1.539, -1.633], [-7.696, -10.775, -1.633], [-7.696, -7.696, -1.633], [-1.539, -4.618, -1.633], [-4.618, -4.618, -1.633], [-1.539, 0.0, -0.544], [-4.618, -9.236, -0.544], [-4.618, -6.157, -0.544], [-4.618, 0.0, -0.544], [-7.696, -9.236, -0.544], [-1.539, -6.157, -0.544], [-1.539, -3.079, -0.544], [-4.618, -3.079, -0.544], [-6.157, -3.079, 0.544], [-3.079, -12.314, 0.544], [-3.079, -9.236, 0.544], [-3.079, -3.079, 0.544], [-6.157, -12.314, 0.544], [-6.157, -9.236, 0.544], [-6.157, -6.157, 0.544], [-3.079, -6.157, 0.544], [-6.157, -1.539, 1.633], [-3.079, -10.775, 1.633], [-3.079, -7.696, 1.633], [-3.079, -1.539, 1.633], [-6.157, -10.775, 1.633], [-6.157, -7.696, 1.633], [-6.157, -4.618, 1.633], [-3.079, -4.618, 1.633], [-4.618, -4.618, 2.721], [-4.618, -1.539, 2.721], [-7.696, -10.775, 2.721], [-1.539, -4.618, 2.721], [-1.539, -1.539, 2.721], [-4.618, -10.775, 2.721], [-4.618, -7.696, 2.721], [-7.696, -7.696, 2.721], [-4.618, -3.079, 3.81], [-7.696, -12.314, 3.81], [-7.696, -9.236, 3.81], [-1.539, -3.079, 3.81], [-4.618, -12.314, 3.81], [-4.618, -9.236, 3.81], [-4.618, -6.157, 3.81], [-1.539, -6.157, 3.81], [-3.079, -6.171, 4.883], [-3.079, -3.075, 4.884], [-6.155, -12.298, 4.916], [-6.157, -6.165, 4.884], [-6.157, -3.069, 4.883], [-3.079, -12.306, 4.906], [-3.078, -9.246, 4.906], [-6.155, -9.256, 4.917], [-3.082, -4.629, 5.942], [-6.16, -4.612, 5.942], [-3.08, -1.532, 5.978], [-6.158, -7.708, 5.979], [-6.16, -1.532, 5.986], [-3.081, -7.708, 5.988], [-3.075, -10.776, 6.033], [-6.151, -10.777, 6.078], [-4.622, -4.626, 7.007], [-1.543, -4.618, 7.007], [-4.614, -1.542, 7.059], [-7.692, -7.701, 7.062], [-4.626, -7.7, 7.067], [-1.547, -1.543, 7.066], [-7.73, -10.778, 7.171], [-4.571, -10.778, 7.182], [-4.602, -3.111, 8.097], [-7.679, -6.132, 8.099], [-1.576, -3.108, 8.106], [-4.654, -6.135, 8.107], [-4.634, -0.05, 8.245], [-7.712, -9.193, 8.249], [-1.517, -0.056, 8.257], [-4.597, -9.187, 8.258], [-6.163, -3.157, 9.135], [-3.083, -6.088, 9.14], [-3.1, -3.08, 9.208], [-6.177, -6.166, 9.21], [-3.084, -0.017, 9.296], [-6.161, -9.229, 9.302], [-6.148, -0.484, 9.353], [-3.071, -8.762, 9.356], [-3.123, -4.585, 10.185], [-6.2, -4.657, 10.187], [-3.043, -1.59, 10.252], [-6.121, -7.655, 10.259], [-6.105, -10.78, 10.297], [-6.067, -0.146, 11.004], [-2.993, -9.097, 11.007], [-4.902, -1.946, 11.651], [-1.822, -7.304, 11.66], [-1.618, -3.711, 11.649], [-4.693, -5.534, 11.65], [-7.984, -10.78, 11.817], [-1.907, -0.146, 11.908], [-4.983, -9.083, 11.93], [-5.876, -10.782, 15.587], [-2.802, -9.03, 15.644], [-5.872, -7.301, 15.624], [-2.797, -2.01, 15.522], [-5.877, -0.246, 15.562], [-2.794, -5.547, 15.585], [-5.864, -3.789, 15.547], [-1.766, -0.264, 16.815], [-7.937, -10.801, 16.839], [-4.847, -9.037, 16.926], [-1.756, -3.781, 16.816], [-4.855, -2.018, 16.809], [-7.921, -7.282, 16.901], [-4.848, -5.534, 16.879], [-6.909, -9.072, 18.147], [-3.795, -7.28, 18.16], [-6.907, -5.517, 18.11], [-3.814, -0.254, 18.045], [-3.822, -10.83, 18.099], [-3.798, -3.744, 18.068], [-0.754, -2.004, 18.045]]}, "structure_relaxed_in_r2scan": {"lattice_angstrom": [[-6.157, 0.0, 0.0], [-3.079, -12.314, 0.0], [-1.205, 2.687, 36.876]], "species": ["Ca", "Ca", "Ca", "Ca", "Ca", "Si", "N", "N", "N", "Ca", "N", "N", "N", "N", "Si", "Si", "Si", "Si", "Si", "Si", "Si", "Si", "C", "C", "C", "C", "C", "C", "C", "C", "Si", "Si", "Si", "Si", "Si", "Si", "Si", "Si", "C", "C", "C", "C", "C", "C", "C", "C", "Si", "Si", "Si", "Si", "Si", "Si", "Si", "Si", "C", "C", "C", "C", "C", "C", "C", "C", "Si", "Si", "Si", "Si", "Si", "Si", "Si", "Si", "C", "C", "C", "C", "C", "C", "C", "C", "Si", "Si", "Si", "Si", "Si", "Si", "Si", "Si", "C", "C", "C", "C", "C", "C", "C", "C", "Si", "Si", "Si", "Si", "Si", "Si", "Si", "Si", "C", "C", "C", "C", "C", "C", "C", "C", "Si", "Si", "Si", "Si", "Si", "Si", "Si", "Si", "C", "C", "C", "C", "C", "C", "C", "C", "Si", "Si", "Si", "Si", "Si", "Si", "Si", "Si", "C", "C", "C", "C", "C", "C", "C", "C", "Si", "Si", "Si", "Si", "Si", "Si", "Si", "Si", "C", "C", "C", "C", "C", "C", "C", "C", "Si", "Si", "Si", "Si", "Si", "Si", "Si", "Si", "C", "C", "C", "C", "C", "C", "C", "C", "Si", "Si", "Si", "Si", "Si", "Si", "Si", "Si", "N", "N", "N", "N", "N", "N", "N", "Ca", "Ca", "Ca", "Ca", "Ca", "Ca", "Ca", "Ca", "Ca", "Ca", "Ca", "Ca", "Ca", "Ca", "N", "N", "N", "N", "N", "N", "N", "Ca", "Ca", "Ca", "Ca", "Ca", "Ca", "Ca"], "cartesian_positions_angstrom": [[-7.905, -7.742, -15.172], [-1.426, -1.511, -15.109], [-4.517, -1.681, -15.071], [-1.361, -4.573, -15.071], [-6.15, -10.7, -14.814], [-4.706, -7.609, -14.526], [-2.947, -3.054, -14.218], [-6.078, -3.027, -14.17], [-6.026, -6.503, -14.126], [-4.517, -4.677, -14.052], [-7.642, -12.297, -13.489], [-4.658, -12.26, -13.476], [-7.686, -9.165, -13.421], [-4.697, -9.034, -13.422], [-9.218, -12.268, -12.608], [-2.654, -3.016, -12.51], [-3.06, -9.232, -12.523], [-6.493, -3.011, -12.496], [-3.081, -0.018, -12.503], [-6.554, -6.272, -12.462], [-2.756, -6.258, -12.465], [-6.232, -9.173, -12.413], [-6.136, -4.648, -11.542], [-3.094, -4.616, -11.519], [-3.092, -10.763, -11.468], [-6.139, -1.483, -11.465], [-6.159, -10.76, -11.433], [-3.069, -1.526, -11.43], [-3.083, -7.745, -11.377], [-6.19, -7.697, -11.337], [-4.617, -4.626, -10.42], [-4.617, -1.541, -10.386], [-1.54, -4.621, -10.387], [-4.617, -10.766, -10.353], [-1.519, -1.503, -10.355], [-7.71, -10.777, -10.351], [-4.623, -7.687, -10.317], [-7.723, -7.72, -10.264], [-4.62, -3.09, -9.305], [-1.527, -3.077, -9.295], [-4.617, -6.135, -9.27], [-4.619, -0.004, -9.268], [-4.614, -12.297, -9.252], [-1.55, -6.14, -9.254], [-4.62, -9.236, -9.244], [-7.706, -9.26, -9.218], [-3.08, -3.082, -8.2], [-6.149, -3.084, -8.193], [-6.159, -12.31, -8.175], [-6.156, -6.144, -8.171], [-9.231, -12.312, -8.17], [-3.088, -6.14, -8.166], [-6.156, -9.246, -8.152], [-3.089, -9.243, -8.147], [-3.078, -1.545, -7.098], [-6.154, -1.546, -7.093], [-6.158, -7.691, -7.083], [-6.156, -4.611, -7.084], [-3.08, -4.606, -7.084], [-3.082, -7.688, -7.08], [-6.157, -10.781, -7.069], [-3.08, -10.78, -7.066], [-1.539, -1.544, -6.0], [-4.616, -1.543, -5.998], [-1.54, -4.612, -5.993], [-7.698, -7.691, -5.99], [-4.618, -4.611, -5.991], [-4.62, -7.692, -5.988], [-7.697, -10.777, -5.983], [-4.619, -10.781, -5.983], [-7.696, -9.232, -4.901], [-1.539, -6.152, -4.902], [-1.539, -3.077, -4.902], [-4.618, -9.235, -4.9], [-4.618, -6.153, -4.901], [-4.618, -3.076, -4.9], [-4.617, -0.004, -4.901], [-1.539, -0.006, -4.9], [-6.157, -12.314, -3.81], [-6.157, -9.236, -3.81], [-6.157, -6.157, -3.81], [-3.079, -12.314, -3.81], [-3.079, -9.236, -3.81], [-3.079, -6.157, -3.81], [-3.079, -3.079, -3.81], [-6.157, -3.079, -3.81], [-6.157, -10.775, -2.721], [-6.157, -7.696, -2.721], [-6.157, -4.618, -2.721], [-3.079, -10.775, -2.721], [-3.079, -7.696, -2.721], [-3.079, -4.618, -2.721], [-3.079, -1.539, -2.721], [-6.157, -1.539, -2.721], [-1.539, -1.539, -1.633], [-4.618, -10.775, -1.633], [-4.618, -7.696, -1.633], [-4.618, -1.539, -1.633], [-7.696, -10.775, -1.633], [-7.696, -7.696, -1.633], [-1.539, -4.618, -1.633], [-4.618, -4.618, -1.633], [-1.539, 0.0, -0.544], [-4.618, -9.236, -0.544], [-4.618, -6.157, -0.544], [-4.618, 0.0, -0.544], [-7.696, -9.236, -0.544], [-1.539, -6.157, -0.544], [-1.539, -3.079, -0.544], [-4.618, -3.079, -0.544], [-6.157, -3.079, 0.544], [-3.079, -12.314, 0.544], [-3.079, -9.236, 0.544], [-3.079, -3.079, 0.544], [-6.157, -12.314, 0.544], [-6.157, -9.236, 0.544], [-6.157, -6.157, 0.544], [-3.079, -6.157, 0.544], [-6.157, -1.539, 1.633], [-3.079, -10.775, 1.633], [-3.079, -7.696, 1.633], [-3.079, -1.539, 1.633], [-6.157, -10.775, 1.633], [-6.157, -7.696, 1.633], [-6.157, -4.618, 1.633], [-3.079, -4.618, 1.633], [-4.618, -4.618, 2.721], [-4.618, -1.539, 2.721], [-7.696, -10.775, 2.721], [-1.539, -4.618, 2.721], [-1.539, -1.539, 2.721], [-4.618, -10.775, 2.721], [-4.618, -7.696, 2.721], [-7.696, -7.696, 2.721], [-4.618, -3.079, 3.81], [-7.696, -12.314, 3.81], [-7.696, -9.236, 3.81], [-1.539, -3.079, 3.81], [-4.618, -12.314, 3.81], [-4.618, -9.236, 3.81], [-4.618, -6.157, 3.81], [-1.539, -6.157, 3.81], [-3.079, -6.168, 4.887], [-3.079, -3.079, 4.888], [-6.156, -12.302, 4.92], [-6.158, -6.159, 4.889], [-6.158, -3.069, 4.887], [-3.079, -12.309, 4.91], [-3.079, -9.243, 4.91], [-6.156, -9.25, 4.92], [-3.081, -4.631, 5.945], [-6.16, -4.607, 5.945], [-3.08, -1.536, 5.982], [-6.158, -7.702, 5.982], [-6.16, -1.534, 5.989], [-3.081, -7.704, 5.99], [-3.075, -10.776, 6.027], [-6.15, -10.776, 6.073], [-4.621, -4.623, 7.02], [-1.542, -4.617, 7.02], [-4.613, -1.545, 7.069], [-7.692, -7.694, 7.07], [-4.628, -7.692, 7.075], [-1.549, -1.546, 7.075], [-7.729, -10.776, 7.167], [-4.571, -10.776, 7.179], [-4.604, -3.111, 8.104], [-7.682, -6.129, 8.106], [-1.574, -3.108, 8.11], [-4.653, -6.131, 8.112], [-4.635, -0.044, 8.24], [-7.713, -9.193, 8.243], [-1.516, -0.05, 8.252], [-4.594, -9.188, 8.253], [-6.166, -3.16, 9.154], [-3.087, -6.08, 9.156], [-3.099, -3.074, 9.217], [-6.177, -6.166, 9.22], [-3.084, -0.016, 9.302], [-6.161, -9.224, 9.306], [-6.147, -0.456, 9.341], [-3.069, -8.785, 9.343], [-3.138, -4.579, 10.189], [-6.216, -4.659, 10.191], [-3.044, -1.581, 10.248], [-6.122, -7.658, 10.255], [-6.11, -10.777, 10.284], [-6.064, -0.139, 10.986], [-2.988, -9.103, 10.989], [-4.906, -1.928, 11.675], [-1.828, -7.319, 11.683], [-1.649, -3.736, 11.705], [-4.724, -5.505, 11.705], [-7.992, -10.778, 11.82], [-1.895, -0.156, 11.916], [-4.971, -9.076, 11.932], [-5.884, -10.802, 15.495], [-2.808, -9.05, 15.511], [-5.883, -7.298, 15.529], [-2.802, -2.029, 15.431], [-5.885, -0.267, 15.46], [-2.804, -5.557, 15.476], [-5.881, -3.804, 15.462], [-1.776, -0.275, 16.728], [-7.943, -10.821, 16.744], [-4.852, -9.054, 16.816], [-1.77, -3.792, 16.73], [-4.857, -2.024, 16.717], [-7.936, -7.302, 16.778], [-4.858, -5.546, 16.814], [-6.921, -9.09, 18.023], [-3.795, -7.295, 18.035], [-6.939, -5.54, 18.042], [-3.821, -0.279, 17.958], [-3.83, -10.838, 17.98], [-3.808, -3.759, 17.963], [-0.756, -2.022, 17.959]]}}], "notes_on_the_results": {"notes": ["the search could add or remove atoms at the chemical potentials given, as if from a reservoir, and the interface energy includes what that gained; had the two crystals been their only source, with pure elements left over, the same cells would give 1.72 J/m², or less if those elements reacted in turn"]}, "run_times": ["structure search with the learned potential PET-MAD, 4 runs (134 to 217 atoms): 654 to 1,204 s each on 16 vCPUs (AMD EPYC).", "r²SCAN relaxation in our DFT code, 3 runs (149 to 217 atoms): 301 to 334 s each on 16 vCPUs (AMD EPYC, Intel Xeon).", "r²SCAN single point in our DFT code (203 atoms): 524 s on 16 vCPUs (AMD EPYC).", "r²SCAN single point in our DFT code, 2 runs (149 to 217 atoms): 104 to 134 s each on 16 vCPUs (AMD EPYC)."]}